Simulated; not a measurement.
{"formula": "La2CoF8", "space_group": "C2/m", "property": "Bader charges", "method": {"name": "r²SCAN+U (U = 2.3 eV on Co), with Bader's analysis of the density", "program": "our DFT code", "known_error": "In our tests on over 100 crystals, our DFT code's and VASP's mean charges of an element differed by 0.01 e in the median, and by about 0.3 e at most, in perchlorates, where our DFT code's match a calculation with all the electrons."}, "notes": ["A Bader charge is not an oxidation state: in a salt it's usually smaller, and in an alloy it also counts how the atoms share the space.", "Our own script averages the atoms' charges, and gives any maximum of the density on a bond between two like atoms of a non-metal or metalloid to those atoms.", "The remaining notes are on the crystal's structure and ground state.", "In our tests on five chlorides and bromides, the gap in r²SCAN with a U was up to 1.5 eV too narrow. We have tested no fluoride, whose gap may be several eV too narrow.", "r²SCAN+U can choose the wrong magnetic order, or give one to a crystal that really has none."], "caution": "The crystal's structure or ground state is in some doubt; see the notes after the results.", "values": {"mean_charges_e": {"La": 2.39, "Co": 1.57, "F": -0.79}, "mean_basin_volumes_Å3": {"La": 17.9, "Co": 9.3, "F": 15.4}}, "structure": {"cell": {"a": 10.017, "b": 7.49, "c": 4.744, "beta": 109.25}, "sites": [["La", "4i", 0.3225, 0, 0.6277], ["Co", "2a", 0, 0, 0], ["F", "4i", 0.1275, 0, 0.767], ["F", "4i", 0.4173, 0, 0.1959], ["F", "8j", 0.1416, 0.187, 0.267]], "relaxed_in": "r²SCAN+U (U = 2.3 eV on Co)", "starting_structure": "a calculated one from the Alexandria database"}, "ground_state": {"method": "r²SCAN+U", "program": "our DFT code", "energy_above_hull_meV_per_atom": 78, "magnetic_order": "ferromagnetic", "kind_of_order_is_decided_in_this_method": false}, "notes_on_the_results": {"notes": ["The remaining notes are on the crystal's structure and ground state.", "The magnetic order is undecided, since the lowest states are too close to rank with confidence.", "The gap depends on the order: in r²SCAN+U and on the same k-points, another state, with opposed spins and no net moment, has a gap that is 0.05 eV wider."]}, "run_times": {"this_property": ["Our DFT code, r²SCAN+U single point with Bader charges (11 atoms, 224 k-points, spin-polarised): 25 s on 16 vCPUs (AMD EPYC)."]}}